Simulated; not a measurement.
{"formula": "CaLaPt", "space_group": "P4/mmm", "property": "plasma frequency and Fermi velocity", "method": {"name": "r²SCAN", "program": "The DFT code and BoltzTraP2 26.3.1", "known_error": "In our tests on 28 metals, its plasma frequencies missed the measured ones by 13% in the median and were mostly too high, most of all in the magnets Fe and FeSn, at 1.7 and 2.6 times the measured."}, "notes": ["BoltzTraP2 interpolated the bands from 189 irreducible k-points. The sums over the Fermi surface are at 300 K, without spin–orbit coupling. The plasma frequency is Drude's, unscreened. All electrons are taken to have one mean free path λ, which isn't calculated. Correlations that make electrons heavier are left out."], "structure": {"cell": {"a": 4.133, "c": 5.846}, "sites": [["Ca", "1a", 0, 0, 0], ["La", "1d", 0.5, 0.5, 0.5], ["Pt", "1b", 0, 0, 0.5]], "relaxed_in": "r²SCAN", "starting_structure": "a calculated one from the Alexandria database"}, "values": {"plasma_frequency_eV": 3.66, "rms_fermi_velocity_1e5_m_per_s": 4.95, "resistivity_times_mean_free_path_1e-16_ohm_m2": 20.0, "lowest_plasma_frequency_eV": 2.67, "highest_plasma_frequency_eV": 4.07, "resistivity_times_mean_free_path_along_best_axis_1e-16_ohm_m2": 16.5, "resistivity_times_mean_free_path_along_worst_axis_1e-16_ohm_m2": 34.2}, "ground_state": {"method": "r²SCAN", "program": "dft", "energy_above_hull_meV_per_atom": 8, "magnetic_order": "none"}, "notes_on_the_results": {"notes": ["The plasma frequency is 4.07 eV in the ab plane and 2.67 along c, with a root mean square of 3.66. On their own k-mesh, these sums have 0.70 states per eV and atom at the Fermi level.", "The resistivity times λ is 16.5 × 10⁻¹⁶ Ω m² in the ab plane and 34.2 along c, with a harmonic mean of 20.0."]}, "run_times": {"this_property": ["r²SCAN single point with band energies, 3 runs (3 atoms, 490 k-points): from 9 s (bands at 84 k-points) to 23 s (bands at 320 k-points) on 4 vCPUs (AMD EPYC), summing to 43 s.", "BoltzTraP2, band interpolation and Boltzmann transport, 2 runs (3 atoms, 3 bands): 6 s (189 irreducible k-points) and 7 s (84 irreducible k-points) on 4 vCPUs (AMD EPYC).", "Together these used 3.7 vCPU-minutes."]}}